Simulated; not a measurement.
{"property": "core-level binding energies and their shifts (XPS)", "surface": "α-cristobalite SiO₂(101) with 4.9 single silanols per nm²", "species": "What this step leaves on the surface.", "step": "Co-reactant's ligand exchange, on α-cristobalite SiO₂(101) with 4.9 single silanols per nm²: first Hf(NEtMe)₄ binds at O–H and loses NEtMe as HNEtMe; and in this step AcOH replaces the grafted group's NEtMe with OAc, releasing HNEtMe", "equation": "O–Hf(NEtMe)₃* + AcOH → O–Hf(NEtMe)₂(OAc)* + HNEtMe", "notation": "A star marks what is bound to the surface. The atoms before a grafted atom count the surface's hydrogens that its ligands have taken, and it may be bonded to more. NEtMe is ethylmethylamido.", "molecules": ["Hf(NEtMe)₄, tetrakis(ethylmethylamido)hafnium (TEMAH)", "AcOH, acetic acid", "HNEtMe, ethylmethylamine"], "structure_from": "r²SCAN+rVV10 in our DFT code relaxed it, after a search with a learned potential. Nothing here shows that the step occurs, and the product may have lower forms.", "series": ["Core levels after a step on α-cristobalite SiO₂(101) with 4.9 single silanols per nm²: first HfL₄ binds at O–H and loses L as HL; and in this step AcOH replaces the grafted group's L with OAc, releasing HL, changing the ligand L", "Core levels after a step on α-cristobalite SiO₂(101) with 4.9 single silanols per nm²: first Hf(NEtMe)₄ binds at O–H and loses NEtMe as HNEtMe; and in this step HY replaces the grafted group's NEtMe with Y, releasing HNEtMe, changing the molecule HY"], "slab": "The slab was cut from the bulk crystal, with two sheets of tetrahedra. Its lowest layers are held at the bulk's places, and their cut bonds are capped with H. Its top was annealed with the learned potential PET-MAD-S 1.6, and r²SCAN+rVV10 then chose among several forms. Here its cell has 66 O, 32 Si, 34 H, Hf, 8 C and 2 N in all, on 1.63 nm², which makes 0.61 of the added species per nm².", "definition": "A binding energy is the energy that takes one electron out of that atom's core shell, with the other electrons relaxed and the nuclei held, as in the main line of an X-ray photoelectron spectrum (XPS). It counts from the clean face's vacuum level, with the substrate's own lines held where they are on the clean face, as spectra are aligned in practice. A measured spectrum counts from the sample's Fermi level, and so lies several eV lower, so it's the distances between the lines here, the substrate's included, that compare with one. A shift is this line less the other, so that a positive one is a higher binding energy. Its initial-state part is the change in the depth of the shell's Kohn–Sham level without a hole, and its final-state part is the rest, which is negative where the hole is better screened. Satellites, multiplets and vibrations are left out.", "method": "Plane-wave PAW DFT in VASP 6.6.1, in r²SCAN, HSE06 and PBEsol, all on that one structure, with a cutoff of 450 eV, real-space projectors, Gaussian smearing of 0.05 eV, the Γ point, and the Coulomb kernel cut off across the vacuum. The PAW files are O, Si_GW, H, Hf_sv_GW, C and N_GW. Each energy is the difference of two self-consistent total energies, with and without the hole (ΔSCF). The hole is spherical and has no spin, and the rest of the core is frozen. The runs have no spin. The electron leaves the slab. Our own classical correction turns the thin slab, with a hole in every cell, into a thick solid with one hole. It treats the hole as a charge in a layered dielectric (after Komsa and Pasquarello, Phys. Rev. Lett. 110, 095505, 2013), whose permittivity is the slab's own answer to a field in r²SCAN. With a hole the bands' fillings are held, with few or no empty bands, so VASP's warnings of too few bands and of their order are expected. The energy is minimised until a step gains under 3 meV, or for at most 16 steps (twice, if those still gain over 30), in PBEsol from the ground state's orbitals, and then in each other functional from the last one's. That aims at the state which grows out of the ground state, though where the hole pulls an empty level down, electrons can drift into it. Charges are Bader's, from critic2, and count the hole's own. They're only a rough guide to a shift, since a hole makes its atom's basin swell, and the border between two atoms of one element moves easily. So a species' gain of Bader electrons overstates what the hole draws from the slab, most of all where its atom is bonded to the surface. A bond here is a distance within about 0.4 Å of the sum of two covalent radii.", "scale": "The calculation gives only differences, so each functional is made to match one measured line of each element, which no shift depends on: Hf 4f7/2 at 14.2 eV from the Fermi level in hafnium (as given by the X-Ray Data Booklet), with HSE06 made to match r²SCAN on HfCl4 gas instead; O 1s at 539.9 eV in H2O gas (as given by Ozaki et al., 2016); N 1s at 405.52 eV in NH3 gas (as given by Jana and Herbert, 2023); C 1s at 290.84 eV in CH4 gas (as given by Wang and Chong, 2025); Si 2p3/2 at 107.1 eV in SiH4 gas (our estimate from the 107.3 eV that Ozaki et al., 2016 give for Si 2p, which we take for the doublet's centre). ", "known_errors": "Our lab check was on OH, water and small molecules on oxides, half of them on TiO₂. r²SCAN missed 14 measured shifts between two lines of one element in one sample by 0.30 eV on average, or 11% of their mean size (HSE06 by 0.31 eV and PBEsol by 0.29 eV), and by 1.1 at most, and had the right sign in 14 of the 14 of 0.2 eV or more. It missed 4 distances between lines of unlike elements by 0.34 eV on average, or 0.16% (HSE06 by 0.26 eV and PBEsol by 0.53 eV), and by 0.5 at most. That met our own marks. It had no case like this one, with such a species on this sort of substrate, so these values' errors may be larger. A transition metal's own line in a compound is less sure: r²SCAN missed 6 measured shifts of Ti, Cr, Fe and Co between gases by 0.45 eV on average, or 18% (HSE06 by 0.30 eV). The scale of Hf is set in a metallic crystal, and carries over to other materials less well. On such scales r²SCAN's binding energies of gases were off from measurements by -0.1 to +0.1 eV for Sn, -1.2 to -0.3 eV for Ti, -1.1 to -0.3 eV for Cr, +0.3 to +0.4 eV for Fe and +0.2 to +0.9 eV for Co (at most 0.3%), and no other element was tested. A distance between such a line and another element's has that error too, and shifts between like compounds should be surer. On the molecules by which we chose the PAW files, r²SCAN's shifts differed on average from those of all-electron PySCF, whose whole core relaxes, by 0.04 eV for Hf (2%; 3 molecules; 0.25 eV in the final-state part alone), 0.03 eV for O (2%; 8 molecules; 0.05 eV in the final-state part alone), 0.04 eV for N (1%; 8 molecules; 0.02 eV in the final-state part alone), 0.05 eV for C (1%; 10 molecules; 0.03 eV in the final-state part alone) and 0.18 eV for Si (7%; 6 molecules; 0.11 eV in the final-state part alone). In tests on a few insulators and semiconductors, a line moved by 0.03 eV on average and 0.16 at most with the holes twice as far apart, at the same coverage (21 holes, in PBEsol); by 0.03 eV on average and 0.10 at most with a thicker slab (9 holes, in PBEsol); by 0.01 eV on average and 0.08 at most with a finer k-mesh (15 holes, in PBEsol); by 0.03 eV on average and 0.13 at most with a cutoff of 600 eV and exact projectors (9 holes, in r²SCAN). Between our thin slabs of one compound, the distance of the substrate's own lines from each other varies by up to about 0.4 eV (0.7 in SrTiO₃). No shift of a surface species from a free molecule was checked against measurements, and such a one also has the error of the face's vacuum level. The lines are for this coverage, and include the field of the species in the other cells. In three PBEsol tests outside metals, a quarter of the coverage moved a line by 0.14 to 0.37 eV, or 14 to 27% of the species' change to the vacuum level. A line also depends on its structure: bonds 0.02 Å shorter moved one molecule's Hf 4f by 0.22 eV.", "doubts_on_the_structure": ["Each line's atom is described by its bonds in the structure that was used."], "substrate": {"about": "Its own lines are of a hole on one atom near the clean slab's middle, which is only 4 Å under its outermost atoms, moved by their initial-state shifts to the mean of that element's atoms there.", "binding_energy_eV": {"Si 2p3/2": {"r²SCAN": 108.64, "HSE06": 108.69, "PBEsol": 108.4}, "O 1s": {"r²SCAN": 537.97, "HSE06": 537.95, "PBEsol": 537.94}}, "electronic_permittivity_in_the_slab's_middle_in_r²SCAN": 2.2, "change_of_the_vacuum_level_from_the_clean_face's_in_r²SCAN_eV": -0.29}, "lines": [{"line": "Hf 4f7/2", "atom": "Hf1", "which_is": "Hf in C8H19HfN2O2, bonded to 2 N and 2 O, and to 2 O of the surface", "atoms_like_it_with_itself": 1, "bond_lengths_ang": {"N": [2.01, 2.02], "O": [2.22, 2.27], "surface O": [1.99, 2.54]}, "height_over_the_clean_face's_outermost_heavy_atom_ang": 1.4, "binding_energy_eV": {"r²SCAN": 21.13, "HSE06": 21.14, "PBEsol": 20.78}, "shifts": [{"from": "free Hf(NEtMe)4's Hf bonded to 4 N", "eV": {"r²SCAN": 0.99, "HSE06": 1.01, "PBEsol": 0.92}, "initial-state_part_in_r²SCAN_eV": 1.3, "final-state_part_in_r²SCAN_eV": -0.31}], "in_r²SCAN": {"bader_charge_without_and_with_the_hole_e": [2.49, 2.54], "species'_gain_of_bader_electrons_with_the_hole": 0.2, "correction_for_the_hole's_images_already_included_eV": 2.25}}, {"line": "O 1s", "atom": "O2", "which_is": "O in C8H19HfN2O2, bonded to C and Hf", "atoms_like_it_with_itself": 2, "bond_lengths_ang": {"C": [1.26], "Hf": [2.27]}, "height_over_the_clean_face's_outermost_heavy_atom_ang": 2.7, "binding_energy_eV": {"r²SCAN": 537.65, "HSE06": 537.68, "PBEsol": 537.66}, "shifts": [{"from": "the substrate's own line", "eV": {"r²SCAN": -0.32, "HSE06": -0.27, "PBEsol": -0.29}, "initial-state_part_in_r²SCAN_eV": -0.09, "final-state_part_in_r²SCAN_eV": -0.23}, {"from": "free AcOH's O bonded to C", "eV": {"r²SCAN": -0.54, "HSE06": -0.52, "PBEsol": -0.6}, "initial-state_part_in_r²SCAN_eV": 0.81, "final-state_part_in_r²SCAN_eV": -1.35}], "in_r²SCAN": {"bader_charge_without_and_with_the_hole_e": [-1.24, -0.71], "species'_gain_of_bader_electrons_with_the_hole": 0.11, "range_of_the_like_atoms'_initial-state_shifts_from_this_one_eV": [0.0, 0.19], "correction_for_the_hole's_images_already_included_eV": 2.27}}, {"line": "N 1s", "atom": "N3", "which_is": "N in C8H19HfN2O2, bonded to 2 C and Hf", "atoms_like_it_with_itself": 2, "bond_lengths_ang": {"C": [1.45, 1.46], "Hf": [2.02]}, "height_over_the_clean_face's_outermost_heavy_atom_ang": 2.0, "binding_energy_eV": {"r²SCAN": 402.69, "HSE06": 402.74, "PBEsol": 402.86}, "shifts": [{"from": "free Hf(NEtMe)4's N bonded to 2 C and Hf", "eV": {"r²SCAN": -0.06, "HSE06": -0.07, "PBEsol": -0.07}, "initial-state_part_in_r²SCAN_eV": 0.4, "final-state_part_in_r²SCAN_eV": -0.46}], "in_r²SCAN": {"bader_charge_without_and_with_the_hole_e": [-1.3, -1.2], "species'_gain_of_bader_electrons_with_the_hole": 0.11, "correction_for_the_hole's_images_already_included_eV": 2.25}}, {"line": "C 1s", "atom": "C4", "which_is": "C in C8H19HfN2O2, bonded to 2 H, N and C", "atoms_like_it_with_itself": 2, "bond_lengths_ang": {"H": [1.1, 1.1], "N": [1.46], "C": [1.53]}, "height_over_the_clean_face's_outermost_heavy_atom_ang": 2.1, "binding_energy_eV": {"r²SCAN": 290.56, "HSE06": 290.59, "PBEsol": 290.56}, "shifts": [{"from": "free Hf(NEtMe)4's C bonded to 2 H, N and C", "eV": {"r²SCAN": -0.26, "HSE06": -0.26, "PBEsol": -0.27}, "initial-state_part_in_r²SCAN_eV": 0.33, "final-state_part_in_r²SCAN_eV": -0.59}], "in_r²SCAN": {"bader_charge_without_and_with_the_hole_e": [0.43, -0.72], "species'_gain_of_bader_electrons_with_the_hole": 0.07, "range_of_the_like_atoms'_initial-state_shifts_from_this_one_eV": [0.0, 0.06], "correction_for_the_hole's_images_already_included_eV": 2.26}}, {"line": "C 1s", "atom": "C5", "which_is": "C in C8H19HfN2O2, bonded to 2 O and C", "atoms_like_it_with_itself": 1, "bond_lengths_ang": {"O": [1.26, 1.29], "C": [1.49]}, "height_over_the_clean_face's_outermost_heavy_atom_ang": 2.2, "doubt": "Its energy was slow to settle, probably as electrons drifted into a level that the hole pulls down. So every functional's value may include some or all of that transfer, and a measured line may be split, or lie higher. ", "binding_energy_eV": {"r²SCAN": 294.0, "HSE06": 294.43, "PBEsol": 293.78}, "shifts": [{"from": "free AcOH's C bonded to 2 O and C", "eV": {"r²SCAN": -1.25, "HSE06": -1.05, "PBEsol": -1.39}, "initial-state_part_in_r²SCAN_eV": 0.61, "final-state_part_in_r²SCAN_eV": -1.86}], "in_r²SCAN": {"bader_charge_without_and_with_the_hole_e": [1.6, 0.4], "species'_gain_of_bader_electrons_with_the_hole": 0.1, "correction_for_the_hole's_images_already_included_eV": 2.27}}, {"line": "C 1s", "atom": "C6", "which_is": "C in C8H19HfN2O2, bonded to 3 H and N", "atoms_like_it_with_itself": 2, "bond_lengths_ang": {"H": [1.09, 1.1, 1.1], "N": [1.45]}, "height_over_the_clean_face's_outermost_heavy_atom_ang": 2.8, "binding_energy_eV": {"r²SCAN": 290.57, "HSE06": 290.58, "PBEsol": 290.54}, "shifts": [{"from": "free Hf(NEtMe)4's C bonded to 3 H and N (the mean of 4 such atoms, at 290.79 eV in r²SCAN, which lie from 290.73 to 290.92)", "eV": {"r²SCAN": -0.22, "HSE06": -0.23, "PBEsol": -0.23}, "initial-state_part_in_r²SCAN_eV": 0.14, "final-state_part_in_r²SCAN_eV": -0.36}], "in_r²SCAN": {"bader_charge_without_and_with_the_hole_e": [0.39, -0.76], "species'_gain_of_bader_electrons_with_the_hole": 0.08, "correction_for_the_hole's_images_already_included_eV": 2.3}}, {"line": "C 1s", "atom": "C7", "which_is": "C in C8H19HfN2O2, bonded to 3 H and C", "atoms_like_it_with_itself": 2, "bond_lengths_ang": {"H": [1.09, 1.09, 1.09], "C": [1.53]}, "height_over_the_clean_face's_outermost_heavy_atom_ang": 1.8, "binding_energy_eV": {"r²SCAN": 289.69, "HSE06": 289.69, "PBEsol": 289.68}, "shifts": [{"from": "free Hf(NEtMe)4's C bonded to 3 H and C", "eV": {"r²SCAN": -0.42, "HSE06": -0.42, "PBEsol": -0.43}, "initial-state_part_in_r²SCAN_eV": 0.18, "final-state_part_in_r²SCAN_eV": -0.6}], "in_r²SCAN": {"bader_charge_without_and_with_the_hole_e": [0.04, -1.08], "species'_gain_of_bader_electrons_with_the_hole": 0.05, "range_of_the_like_atoms'_initial-state_shifts_from_this_one_eV": [0.0, 0.07], "correction_for_the_hole's_images_already_included_eV": 2.24}}, {"line": "C 1s", "atom": "C8", "which_is": "C in C8H19HfN2O2, bonded to 3 H and C", "atoms_like_it_with_itself": 1, "bond_lengths_ang": {"H": [1.09, 1.09, 1.09], "C": [1.49]}, "height_over_the_clean_face's_outermost_heavy_atom_ang": 2.5, "binding_energy_eV": {"r²SCAN": 291.1, "HSE06": 291.18, "PBEsol": 291.03}, "shifts": [{"from": "free AcOH's C bonded to 3 H and C", "eV": {"r²SCAN": -0.47, "HSE06": -0.43, "PBEsol": -0.53}, "initial-state_part_in_r²SCAN_eV": 0.37, "final-state_part_in_r²SCAN_eV": -0.84}], "in_r²SCAN": {"bader_charge_without_and_with_the_hole_e": [0.0, -1.1], "species'_gain_of_bader_electrons_with_the_hole": 0.06, "correction_for_the_hole's_images_already_included_eV": 2.3}}, {"line": "O 1s", "atom": "O9", "which_is": "surface O bonded to H and Si, and to Hf of the species", "atoms_like_it_with_itself": 1, "bond_lengths_ang": {"H": [0.97], "Si": [1.65], "species Hf": [2.54]}, "height_over_the_clean_face's_outermost_heavy_atom_ang": 0.0, "binding_energy_eV": {"r²SCAN": 538.84, "HSE06": 538.84, "PBEsol": 538.73}, "shifts": [{"from": "the substrate's own line", "eV": {"r²SCAN": 0.87, "HSE06": 0.89, "PBEsol": 0.78}, "initial-state_part_in_r²SCAN_eV": 0.73, "final-state_part_in_r²SCAN_eV": 0.14}], "in_r²SCAN": {"bader_charge_without_and_with_the_hole_e": [-1.48, null], "correction_for_the_hole's_images_already_included_eV": 2.11}}, {"line": "O 1s", "atom": "O10", "which_is": "surface O bonded to Si, and to Hf of the species", "atoms_like_it_with_itself": 1, "bond_lengths_ang": {"Si": [1.59], "species Hf": [1.99]}, "height_over_the_clean_face's_outermost_heavy_atom_ang": -0.3, "binding_energy_eV": {"r²SCAN": 536.3, "HSE06": 536.28, "PBEsol": 536.33}, "shifts": [{"from": "the substrate's own line", "eV": {"r²SCAN": -1.67, "HSE06": -1.67, "PBEsol": -1.61}, "initial-state_part_in_r²SCAN_eV": -1.02, "final-state_part_in_r²SCAN_eV": -0.65}], "in_r²SCAN": {"bader_charge_without_and_with_the_hole_e": [-1.49, -0.84], "correction_for_the_hole's_images_already_included_eV": 2.12}}], "agreement_of_the_functionals": {"shifts_whose_sign_they_agree_on": 10, "shifts_whose_sign_they_disagree_on": 0, "other_shifts_within_0.1_eV_of_zero_in_one_or_more": 1, "their_mean_span": "0.08 eV, or 13% of the shifts' mean size"}, "clean_face's_top_atoms'_binding_energies_in_r²SCAN_eV": ["O bonded to H and Si, 0.3 Å deep: 538.52", "O bonded to 2 Si, 1.3 Å deep: 538.13", "O bonded to 2 Si, 1.9 Å deep: 538.04", "O bonded to 2 Si, 2.9 Å deep: 537.98"], "structure": {"about": "In Å, with z along the outward normal. The atoms with lines are numbered, and the rest of the species and the slab's nearest atoms follow.", "cell_ang": [[12.857, 0.0, 0.0], [-2.052, 12.692, 0.0], [0.0, 0.0, 23.0]], "atoms": ["Hf1 0.00 0.00 0.00", "O2 1.49 1.06 1.34", "N3 0.80 -1.76 0.60", "C4 -2.81 0.83 0.68", "C5 1.30 2.15 0.74", "C6 1.99 -2.11 1.34", "C7 -3.94 -0.15 0.35", "C8 2.04 3.40 1.08", "O9 2.12 0.11 -1.41", "O10 -0.99 -0.19 -1.72", "N -1.61 0.19 1.20", "C -1.74 -0.26 2.57", "H -4.27 -0.70 1.23", "H -3.59 -0.87 -0.39", "H -4.80 0.38 -0.06", "H -2.55 1.38 -0.23", "H -3.17 1.58 1.41", "H -0.80 -0.71 2.91", "H -2.53 -1.01 2.70", "H -1.98 0.58 3.24", "C -0.62 -3.69 1.37", "C -0.02 -2.90 0.21", "H -1.25 -4.49 0.99", "H -1.23 -3.04 2.01", "H 0.16 -4.14 1.99", "H -0.85 -2.54 -0.42", "H 0.57 -3.58 -0.43", "H 2.55 -2.91 0.84", "H 1.76 -2.47 2.36", "H 2.64 -1.24 1.45", "O 0.43 2.16 -0.21", "H 2.73 3.62 0.25", "H 2.60 3.29 2.00", "H 1.35 4.24 1.14", "H 2.42 -0.81 -1.31", "Si -1.30 -0.76 -3.17", "Si 2.47 0.86 -2.83", "H -0.84 3.10 -0.83", "H -3.87 3.03 -1.35", "O 2.71 -3.20 -1.77", "H 3.63 -3.23 -1.46", "O -1.59 3.50 -1.32", "O 1.17 1.74 -3.19", "O -0.47 -2.13 -3.40", "O -0.84 0.34 -4.28", "O 2.71 -0.27 -3.96", "O -2.85 -1.17 -3.43", "O 3.76 1.84 -2.71", "O -5.38 -1.32 -2.73", "O 0.89 -4.31 -3.41", "O -1.63 -4.48 -2.73", "O -4.78 3.06 -1.69", "Si -0.03 1.74 -4.28", "O -4.20 1.02 -3.30", "Si -4.31 -0.55 -3.67", "Si 2.44 -3.91 -3.22", "Si -0.58 -3.71 -3.69", "O -3.25 -6.19 -1.39"]}, "run_times": ["the ground state of a slab in VASP, in PBEsol and then r²SCAN and then HSE06, with its answer to a field (143 atoms): 2,644 s on 16 vCPUs (AMD EPYC).", "a core hole of a slab in VASP, in PBEsol and then r²SCAN and then HSE06, 10 runs (143 atoms): 888 to 1,396 s each on 16 vCPUs (AMD EPYC, Intel Xeon)."]}